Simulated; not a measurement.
{"formula": "Cu2Ga2Te3S", "space_group": "C2", "property": "point defect", "of": {"defect": "N on S's site"}, "method": {"name": "HSE06 supercell at one k-point, with the atoms held where r²SCAN+rVV10 left them after a search in PBEsol, and corrected for its size", "program": "VASP 6.6.1, with our DFT code for the band gap and the permittivities, and pydefect 0.10.1 for the correction", "known_error": "Only two deep acceptors' levels were checked, which were 0.06 and 0.13 eV deeper than measured."}, "notes": ["Charges from +1 to −1 were calculated, in a supercell of 48 atoms whose images lie 10.9 Å apart. There, at one mean-value k-point, away from Γ, VASP relaxed eleven defect structures with PBEsol, and then, with r²SCAN+rVV10, the best at each charge that the defect held. A relaxation stops, often at its first step in the second functional, once it is predicted to gain under 4 meV more in the first or 8 meV in the second, and that gain is counted. One that runs out of steps may have up to 50 meV left. The size correction (after Kumagai and Oba) uses a static permittivity of 12.4 to 13.4 by axis.", "Only the nearest neighbours are listed, so longer bonds may be left out.", "A shallow level's depth isn't the hybrid's own, since the model takes its mass and permittivity from the study in r²SCAN.", "The remaining notes are on the crystal's structure and ground state.", "r²SCAN+rVV10 puts Cu's and Ag's filled d levels too high, so such a compound's gap is typically 0.6 to 1.1 eV too narrow, and can close."], "caution": "Some of these results are doubtful; see the notes after them.", "structure": {"cell": {"a": 12.885, "b": 5.837, "c": 5.816, "beta": 116.17}, "sites": [["Cu", "4c", 0.113, 0, 0.8357], ["Ga", "4c", 0.1194, 0.4545, 0.3866], ["Te", "2a", 0, 0.7312, 0], ["Te", "4c", 0.2495, 0.7221, 0.7656], ["S", "2b", 0, 0.2252, 0.5]], "relaxed_in": "r²SCAN+rVV10", "starting_structure": "a calculated one, made by putting other elements into a structure from the Materials Project or the Crystallography Open Database and relaxing it with the learned potential PET-OMat"}, "values": {"host_band_gap_eV": 1.48, "stable_charges": [0, -1], "transition_levels": [{"charges": "0/-1", "above_valence_band_eV": 0.04, "below_conduction_band_eV": 1.44, "kind": "shallow acceptor"}]}, "ground_state": {"method": "r²SCAN+rVV10", "program": "our DFT code", "energy_above_hull_meV_per_atom": 29, "magnetic_order": "none"}, "notes_on_the_results": {"notes": ["VASP then ran HSE06 on two of the defect's structures and on the perfect cell, with the atoms held. Those are the states that were stable in r²SCAN or might become so, and the hybrid hasn't tested any other charge. The valence-band top is the perfect cell's highest level, moved by r²SCAN's step from its k-point to the true top, and the gap of 1.5 eV is HSE06's by our DFT code. These values leave out spin–orbit coupling, which narrows the ground state's gap by 0.09 eV.", "As the Fermi level rises through the gap, the defect's charge goes from 0 to −1. (0/−1) is shallow: no deeper state of its hole was found, and a hydrogen-like model with a calculated band mass of 0.44 free-electron masses binds it by roughly 0.036 eV. No positive state was found to be stable in the gap.", "Counting from the valence-band top, the study from r²SCAN+rVV10's energies, in the same gap, has (0/−1) shallow, about 0.036 eV from the valence-band top by a hydrogen-like model.", "At a charge of −1, it has 2 Ga at 1.91 Å and 2 Cu at 1.97 Å, where S had 2 Cu at 2.27 Å and 2 Ga at 2.34 Å.", "In HSE06 some of the charge is in a band at a charge of 0, so that state is left out.", "These further numbers aren't settled. A state at a charge of 0 isn't counted, since some of the charge is in a band. If it is counted, then by HSE06's own states, at 0 and −1, (0/−1) lies 0.03 eV above the valence-band top. The energy of so spread a hole depends on the cell. At its one k-point, the perfect crystal's highest filled level lies 0.17 eV below the valence-band top, and the hole gains up to 0.11 eV by exchange with itself."]}, "run_times": {"this_property": ["Our DFT code, r²SCAN single point, 2 runs (8 atoms): 10 s (48 k-points) and 20 s (200 k-points) on 4 vCPUs (AMD EPYC).", "Our DFT code, r²SCAN single point with band energies, 2 runs (8 atoms): 8 s (5×5×5 k-mesh, bands at 4 k-points) and 17 s (135 k-points, bands at 179 k-points) on 16 vCPUs.", "Our DFT code, r²SCAN single point with band energies (8 atoms, 135 k-points, bands at 5 k-points): 18 s on 4 vCPUs (AMD EPYC).", "Our DFT code, HSE06 single point with band energies (8 atoms, 75 k-points, bands at 2 k-points): 91 s on 16 vCPUs (AMD EPYC).", "Our DFT code, r²SCAN DFPT Γ-point phonons, permittivity and Born charges with their ground state (8 atoms, 135 k-points, 320-point k-mesh for the density and further k-points of its own for the field's response): 5.6 min on 4 vCPUs (AMD EPYC 9R45).", "pydefect, finite-size charge corrections, 12 runs: 1 to 2 s each on 4 vCPUs, summing to 23 s.", "Its runs, timed or not, include those on the perfect crystal, and the semilocal search for the defect's structures."]}}